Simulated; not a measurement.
{"material": "amorphous La₀.₈Dy₀.₂O₁.₅ on GaN", "family": "amorphous insulators on GaN and silicon carbide", "design": {"channel": "GaN", "host": "La", "guest": "Dy", "share": 0.2, "nitrogen": 0}, "what": "one periodic stack of amorphous La₀.₈Dy₀.₂O₁.₅ and GaN(0001), with two interfaces", "formula": "Dy8Ga120La32H18N120O69", "method": "Quenched from the melt with the learned potential PET-MAD, and partly relaxed in r²SCAN (our DFT code) with the channel's inner planes held. The barriers use this stack's line-up, HSE06 edges for the channel, and dielectric-dependent PBE0 edges for the vibrating glass. The channel is two mirrored halves, whose backs are capped with hydrogen and face each other across a gap.", "check_against_measurements": {"summary": "Barriers for holes were compared with 18 photoemission values from three groups, mostly of simple oxides on GaN. A change of insulator within one group's values was 0.63 eV off, against 1.03 eV for predicting no change, but among the metal oxides alone it was hardly better than predicting no change. Barriers for electrons failed the same check (1.6 eV off, no better than no change), and oxynitrides, the interface's own dipole and the other properties are unchecked.", "properties": {"barrier for holes": {"bar": "missed, with an error in a change of 0.63 eV, where 0.5 was allowed and predicting no change gives 1.03", "least_change_taken_as_resolved": "0.65 eV"}}, "failed": {"barrier for electrons": "an error in a change of 1.63 eV, against a bar of 0.50 and 1.60 for predicting no change"}}, "known_limit": "Against 12 measured cases on GaN and SiC, ten of this method's conduction edges were within about 0.8 eV, as often high as low. MgO's was about 3 eV too low, and that of an oxide of Al and Ti 1.5 eV too high. So a change in the barrier for electrons between insulators was no better than predicting none. Where our DFT code holds a lanthanide's 4f shell in the core, it uses pslibrary's PAW files with an added f projector. That projector was set by agreement with VASP, so a repeat in VASP isn't wholly independent.", "caveats": ["The learned potential treated Dy as Y. DFT has Dy with its 4f shell in the core, so the edges leave out any 4f levels.", "By our own rule, a cell is partly crystallised if its cations' strongest Bragg peak is over half a perfect crystal's. Glassy ones have 0.15 to 0.4 of it, and some lie between.", "The hybrid's gaps of these glasses can miss those of real films by about 2 eV either way. Silica's is 9.9 eV against a measured 8.9 (Afanas'ev and Stesmans, 2000), and MgO's barriers on GaN are 2.3 eV for holes and 0.1 for electrons, against a measured 1.2 and 2.8 (Supardan and colleagues, 2019)."], "against_photoemission": "This very pair wasn't compared. In the check's La₂O₃ on GaN, the barrier for holes is 0.97 eV below one group's measured value. This design may miss by another amount.", "quench_ps": 13.8, "partly_crystallised": false, "strongest_bragg_peak_of_the_cations": 0.456, "barriers_ev": {"electrons": 1.589, "holes": 0.243}, "r2scan_gap_at_one_k_point_ev": 2.197, "largest_force_left_ev_angstrom": 0.042, "structure_from_learned_potential": {"lattice_angstrom": [[9.567, 5.524, 0.0], [-9.567, 5.524, 0.0], [0.0, 0.0, 48.033]], "sites_fractional": [["Ga", 0.0015, 0.5029, 0.5886], ["Ga", 0.183, 0.8394, 0.5833], ["Ga", 0.9989, 0.9896, 0.5872], ["Ga", 0.1677, 0.3383, 0.5878], ["Ga", 0.3324, 0.6654, 0.5733], ["Ga", 0.3287, 0.1693, 0.585], ["Ga", 0.5057, 0.5015, 0.5766], ["Ga", 0.6681, 0.8351, 0.5831], ["Ga", 0.5103, 0.0089, 0.5841], ["Ga", 0.6694, 0.329, 0.5843], ["Ga", 0.835, 0.6622, 0.5854], ["Ga", 0.8451, 0.1674, 0.586], ["N", 0.1647, 0.6639, 0.57], ["N", 0.3436, 0.0111, 0.5703], ["N", 0.1605, 0.1664, 0.5724], ["N", 0.3363, 0.4986, 0.5701], ["N", 0.4998, 0.8351, 0.5699], ["N", 0.5009, 0.3321, 0.571], ["N", 0.6714, 0.6691, 0.57], ["N", 0.8373, 0.9967, 0.5712], ["N", 0.6784, 0.1686, 0.5704], ["N", 0.8346, 0.4974, 0.5715], ["N", 0.0061, 0.8283, 0.572], ["N", 0.0061, 0.3412, 0.5723], ["Ga", 0.1619, 0.6656, 0.529], ["Ga", 0.3349, 0.0018, 0.53], ["Ga", 0.1647, 0.166, 0.5313], ["Ga", 0.3316, 0.4963, 0.5281], ["Ga", 0.5029, 0.8369, 0.5287], ["Ga", 0.5001, 0.3303, 0.5295], ["Ga", 0.6697, 0.6689, 0.5291], ["Ga", 0.8355, 0.0012, 0.5306], ["Ga", 0.6693, 0.1673, 0.5302], ["Ga", 0.834, 0.4995, 0.5309], ["Ga", 0.0005, 0.8334, 0.5309], ["Ga", 0.0004, 0.3348, 0.5315], ["N", 0.0, 0.5, 0.5167], ["N", 0.1667, 0.8333, 0.5167], ["N", 0.0, 0.0, 0.5167], ["N", 0.1667, 0.3333, 0.5167], ["N", 0.3333, 0.6667, 0.5167], ["N", 0.3333, 0.1667, 0.5167], ["N", 0.5, 0.5, 0.5167], ["N", 0.6667, 0.8333, 0.5167], ["N", 0.5, 0.0, 0.5167], ["N", 0.6667, 0.3333, 0.5167], ["N", 0.8333, 0.6667, 0.5167], ["N", 0.8333, 0.1667, 0.5167], ["Ga", 0.0, 0.5, 0.476], ["Ga", 0.1667, 0.8333, 0.476], ["Ga", 0.0, 0.0, 0.476], ["Ga", 0.1667, 0.3333, 0.476], ["Ga", 0.3333, 0.6667, 0.476], ["Ga", 0.3333, 0.1667, 0.476], ["Ga", 0.5, 0.5, 0.476], ["Ga", 0.6667, 0.8333, 0.476], ["Ga", 0.5, 0.0, 0.476], ["Ga", 0.6667, 0.3333, 0.476], ["Ga", 0.8333, 0.6667, 0.476], ["Ga", 0.8333, 0.1667, 0.476], ["N", 0.1667, 0.6667, 0.4627], ["N", 0.3333, 1.0, 0.4627], ["N", 0.1667, 0.1667, 0.4627], ["N", 0.3333, 0.5, 0.4627], ["N", 0.5, 0.8333, 0.4627], ["N", 0.5, 0.3333, 0.4627], ["N", 0.6667, 0.6667, 0.4627], ["N", 0.8333, 1.0, 0.4627], ["N", 0.6667, 0.1667, 0.4627], ["N", 0.8333, 0.5, 0.4627], ["N", 0.0, 0.8333, 0.4627], ["N", 1.0, 0.3333, 0.4627], ["Ga", 0.1667, 0.6667, 0.4219], ["Ga", 0.3333, 1.0, 0.4219], ["Ga", 0.1667, 0.1667, 0.4219], ["Ga", 0.3333, 0.5, 0.4219], ["Ga", 0.5, 0.8333, 0.4219], ["Ga", 0.5, 0.3333, 0.4219], ["Ga", 0.6667, 0.6667, 0.4219], ["Ga", 0.8333, 1.0, 0.4219], ["Ga", 0.6667, 0.1667, 0.4219], ["Ga", 0.8333, 0.5, 0.4219], ["Ga", 0.0, 0.8333, 0.4219], ["Ga", 1.0, 0.3333, 0.4219], ["N", 0.0, 0.5, 0.4086], ["N", 0.1667, 0.8333, 0.4086], ["N", 0.0, 0.0, 0.4086], ["N", 0.1667, 0.3333, 0.4086], ["N", 0.3333, 0.6667, 0.4086], ["N", 0.3333, 0.1667, 0.4086], ["N", 0.5, 0.5, 0.4086], ["N", 0.6667, 0.8333, 0.4086], ["N", 0.5, 0.0, 0.4086], ["N", 0.6667, 0.3333, 0.4086], ["N", 0.8333, 0.6667, 0.4086], ["N", 0.8333, 0.1667, 0.4086], ["Ga", 0.0, 0.5, 0.3678], ["Ga", 0.1667, 0.8333, 0.3678], ["Ga", 0.0, 0.0, 0.3678], ["Ga", 0.1667, 0.3333, 0.3678], ["Ga", 0.3333, 0.6667, 0.3678], ["Ga", 0.3333, 0.1667, 0.3678], ["Ga", 0.5, 0.5, 0.3678], ["Ga", 0.6667, 0.8333, 0.3678], ["Ga", 0.5, 0.0, 0.3678], ["Ga", 0.6667, 0.3333, 0.3678], ["Ga", 0.8333, 0.6667, 0.3678], ["Ga", 0.8333, 0.1667, 0.3678], ["N", 0.1667, 0.6667, 0.3545], ["N", 0.3333, 1.0, 0.3545], ["N", 0.1667, 0.1667, 0.3545], ["N", 0.3333, 0.5, 0.3545], ["N", 0.5, 0.8333, 0.3545], ["N", 0.5, 0.3333, 0.3545], ["N", 0.6667, 0.6667, 0.3545], ["N", 0.8333, 1.0, 0.3545], ["N", 0.6667, 0.1667, 0.3545], ["N", 0.8333, 0.5, 0.3545], ["N", 0.0, 0.8333, 0.3545], ["N", 1.0, 0.3333, 0.3545], ["H", 0.3333, 1.0, 0.3333], ["H", 0.1667, 0.1667, 0.3333], ["H", 0.3333, 0.5, 0.3333], ["H", 0.5, 0.8333, 0.3333], ["H", 0.6667, 0.6667, 0.3333], ["H", 0.6667, 0.1667, 0.3333], ["H", 0.8333, 0.5, 0.3333], ["H", 0.0, 0.8333, 0.3333], ["H", 1.0, 0.3333, 0.3333], ["Ga", 0.9948, 0.4998, 0.0005], ["Ga", 0.1656, 0.8316, 0.9981], ["Ga", 0.9861, 0.9932, 0.9984], ["Ga", 0.1745, 0.3302, 0.9975], ["Ga", 0.3245, 0.6597, 0.9984], ["Ga", 0.331, 0.1596, 0.0006], ["Ga", 0.5123, 0.4912, 0.0007], ["Ga", 0.6545, 0.821, 0.9998], ["Ga", 0.4987, 0.9945, 0.9959], ["Ga", 0.6638, 0.3309, 0.0091], ["Ga", 0.8318, 0.6665, 0.0097], ["Ga", 0.838, 0.1698, 0.9984], ["N", 0.1612, 0.6645, 0.0132], ["N", 0.3341, 0.9939, 0.0125], ["N", 0.1602, 0.1581, 0.0122], ["N", 0.3418, 0.4977, 0.0116], ["N", 0.4916, 0.828, 0.0125], ["N", 0.4945, 0.3232, 0.0164], ["N", 0.6649, 0.664, 0.0155], ["N", 0.8222, 0.995, 0.0127], ["N", 0.667, 0.1639, 0.0122], ["N", 0.8298, 0.4982, 0.0162], ["N", 0.9996, 0.8337, 0.0134], ["N", 0.0062, 0.3354, 0.0121], ["Ga", 0.167, 0.6673, 0.0537], ["Ga", 0.3343, 0.999, 0.0533], ["Ga", 0.1657, 0.1661, 0.0533], ["Ga", 0.3338, 0.4999, 0.053], ["Ga", 0.4981, 0.8327, 0.0532], ["Ga", 0.4972, 0.3322, 0.0562], ["Ga", 0.6641, 0.6669, 0.0559], ["Ga", 0.832, 0.9992, 0.0535], ["Ga", 0.6663, 0.1625, 0.0543], ["Ga", 0.8349, 0.4997, 0.057], ["Ga", 0.0037, 0.8369, 0.0548], ["Ga", 0.0016, 0.3333, 0.0533], ["N", 0.0, 0.5, 0.0674], ["N", 0.1667, 0.8333, 0.0674], ["N", 0.0, 0.0, 0.0674], ["N", 0.1667, 0.3333, 0.0674], ["N", 0.3333, 0.6667, 0.0674], ["N", 0.3333, 0.1667, 0.0674], ["N", 0.5, 0.5, 0.0674], ["N", 0.6667, 0.8333, 0.0674], ["N", 0.5, 0.0, 0.0674], ["N", 0.6667, 0.3333, 0.0674], ["N", 0.8333, 0.6667, 0.0674], ["N", 0.8333, 0.1667, 0.0674], ["Ga", 0.0, 0.5, 0.1081], ["Ga", 0.1667, 0.8333, 0.1081], ["Ga", 0.0, 0.0, 0.1081], ["Ga", 0.1667, 0.3333, 0.1081], ["Ga", 0.3333, 0.6667, 0.1081], ["Ga", 0.3333, 0.1667, 0.1081], ["Ga", 0.5, 0.5, 0.1081], ["Ga", 0.6667, 0.8333, 0.1081], ["Ga", 0.5, 0.0, 0.1081], ["Ga", 0.6667, 0.3333, 0.1081], ["Ga", 0.8333, 0.6667, 0.1081], ["Ga", 0.8333, 0.1667, 0.1081], ["N", 0.1667, 0.6667, 0.1215], ["N", 0.3333, 1.0, 0.1215], ["N", 0.1667, 0.1667, 0.1215], ["N", 0.3333, 0.5, 0.1215], ["N", 0.5, 0.8333, 0.1215], ["N", 0.5, 0.3333, 0.1215], ["N", 0.6667, 0.6667, 0.1215], ["N", 0.8333, 1.0, 0.1215], ["N", 0.6667, 0.1667, 0.1215], ["N", 0.8333, 0.5, 0.1215], ["N", 0.0, 0.8333, 0.1215], ["N", 1.0, 0.3333, 0.1215], ["Ga", 0.1667, 0.6667, 0.1622], ["Ga", 0.3333, 1.0, 0.1622], ["Ga", 0.1667, 0.1667, 0.1622], ["Ga", 0.3333, 0.5, 0.1622], ["Ga", 0.5, 0.8333, 0.1622], ["Ga", 0.5, 0.3333, 0.1622], ["Ga", 0.6667, 0.6667, 0.1622], ["Ga", 0.8333, 1.0, 0.1622], ["Ga", 0.6667, 0.1667, 0.1622], ["Ga", 0.8333, 0.5, 0.1622], ["Ga", 0.0, 0.8333, 0.1622], ["Ga", 1.0, 0.3333, 0.1622], ["N", 0.0, 0.5, 0.1755], ["N", 0.1667, 0.8333, 0.1755], ["N", 0.0, 0.0, 0.1755], ["N", 0.1667, 0.3333, 0.1755], ["N", 0.3333, 0.6667, 0.1755], ["N", 0.3333, 0.1667, 0.1755], ["N", 0.5, 0.5, 0.1755], ["N", 0.6667, 0.8333, 0.1755], ["N", 0.5, 0.0, 0.1755], ["N", 0.6667, 0.3333, 0.1755], ["N", 0.8333, 0.6667, 0.1755], ["N", 0.8333, 0.1667, 0.1755], ["Ga", 0.0, 0.5, 0.2163], ["Ga", 0.1667, 0.8333, 0.2163], ["Ga", 0.0, 0.0, 0.2163], ["Ga", 0.1667, 0.3333, 0.2163], ["Ga", 0.3333, 0.6667, 0.2163], ["Ga", 0.3333, 0.1667, 0.2163], ["Ga", 0.5, 0.5, 0.2163], ["Ga", 0.6667, 0.8333, 0.2163], ["Ga", 0.5, 0.0, 0.2163], ["Ga", 0.6667, 0.3333, 0.2163], ["Ga", 0.8333, 0.6667, 0.2163], ["Ga", 0.8333, 0.1667, 0.2163], ["N", 0.1667, 0.6667, 0.2296], ["N", 0.3333, 1.0, 0.2296], ["N", 0.1667, 0.1667, 0.2296], ["N", 0.3333, 0.5, 0.2296], ["N", 0.5, 0.8333, 0.2296], ["N", 0.5, 0.3333, 0.2296], ["N", 0.6667, 0.6667, 0.2296], ["N", 0.8333, 1.0, 0.2296], ["N", 0.6667, 0.1667, 0.2296], ["N", 0.8333, 0.5, 0.2296], ["N", 0.0, 0.8333, 0.2296], ["N", 1.0, 0.3333, 0.2296], ["H", 0.3333, 1.0, 0.2508], ["H", 0.1667, 0.1667, 0.2508], ["H", 0.3333, 0.5, 0.2508], ["H", 0.5, 0.8333, 0.2508], ["H", 0.6667, 0.6667, 0.2508], ["H", 0.6667, 0.1667, 0.2508], ["H", 0.8333, 0.5, 0.2508], ["H", 0.0, 0.8333, 0.2508], ["H", 1.0, 0.3333, 0.2508], ["La", 0.7977, 0.4568, 0.6525], ["O", 0.1345, 0.1863, 0.7771], ["O", 0.5785, 0.4732, 0.966], ["O", 0.4272, 0.4335, 0.8964], ["O", 0.5322, 0.6526, 0.846], ["O", 0.3579, 0.1731, 0.9633], ["O", 0.7513, 0.2173, 0.7786], ["La", 0.3069, 0.0504, 0.7227], ["La", 0.7618, 0.7811, 0.6526], ["La", 0.5565, 0.9723, 0.7729], ["La", 0.2961, 0.8839, 0.8279], ["O", 0.0755, 0.606, 0.9147], ["La", 0.0993, 0.8002, 0.6518], ["O", 0.4175, 0.6938, 0.9089], ["O", 0.0042, 0.5383, 0.6263], ["O", 0.8415, 0.5578, 0.7646], ["O", 0.8005, 0.6383, 0.6227], ["La", 0.7264, 0.9768, 0.9375], ["O", 0.6386, 0.4402, 0.8119], ["La", 0.9033, 0.0546, 0.724], ["La", 0.0363, 0.5449, 0.8674], ["O", 0.9486, 0.9696, 0.9608], ["O", 0.6455, 0.3014, 0.622], ["O", 0.1629, 0.485, 0.7816], ["Dy", 0.6506, 0.2415, 0.8175], ["O", 0.9822, 0.2798, 0.7418], ["O", 0.9363, 0.4927, 0.9646], ["Dy", 0.876, 0.5841, 0.8104], ["O", 0.5677, 0.3217, 0.6802], ["O", 0.7204, 0.4668, 0.9103], ["O", 0.7948, 0.9097, 0.8757], ["O", 0.2261, 0.0157, 0.6771], ["O", 0.2003, 0.3742, 0.625], ["O", 0.5866, 0.788, 0.7915], ["O", 0.2564, 0.8474, 0.6185], ["O", 0.038, 0.845, 0.9086], ["O", 0.9945, 0.5418, 0.7196], ["La", 0.2978, 0.8063, 0.9263], ["La", 0.6542, 0.6352, 0.7737], ["Dy", 0.227, 0.3756, 0.7457], ["O", 0.5185, 0.6657, 0.6723], ["O", 0.1478, 0.838, 0.9603], ["La", 0.1751, 0.6883, 0.7571], ["O", 0.5341, 0.2484, 0.8561], ["Dy", 0.3502, 0.5562, 0.8725], ["O", 0.2425, 0.7116, 0.6725], ["O", 0.6123, 0.0315, 0.8376], ["O", 0.446, 0.1001, 0.7955], ["O", 0.4034, 0.1333, 0.9083], ["La", 0.977, 0.2714, 0.7957], ["La", 0.9083, 0.1551, 0.8709], ["O", 0.8899, 0.1632, 0.6227], ["La", 0.1527, 0.053, 0.9361], ["La", 0.4884, 0.7977, 0.7084], ["O", 0.9975, 0.9504, 0.6253], ["La", 0.9802, 0.8783, 0.8657], ["O", 0.1948, 0.3177, 0.6949], ["O", 0.9089, 0.0723, 0.8251], ["O", 0.525, 0.0009, 0.9577], ["O", 0.8801, 0.629, 0.8581], ["La", 0.6357, 0.4982, 0.8659], ["O", 0.3318, 0.8837, 0.8771], ["O", 0.5478, 0.0135, 0.6215], ["Dy", 0.6936, 0.865, 0.8325], ["O", 0.8275, 0.769, 0.814], ["La", 0.4375, 0.5515, 0.9414], ["O", 0.0859, 0.7599, 0.8027], ["La", 0.0456, 0.3972, 0.938], ["O", 0.4137, 0.48, 0.7774], ["O", 0.242, 0.6274, 0.8432], ["O", 0.187, 0.0291, 0.8347], ["La", 0.0257, 0.9406, 0.7898], ["O", 0.1166, 0.8794, 0.7448], ["Dy", 0.3603, 0.6013, 0.807], ["O", 0.5303, 0.9548, 0.6734], ["O", 0.3683, 0.2764, 0.7366], ["O", 0.3132, 0.3734, 0.8367], ["O", 0.2888, 0.5812, 0.725], ["O", 0.2833, 0.6297, 0.9609], ["La", 0.4701, 0.4446, 0.6975], ["O", 0.8608, 0.0052, 0.6766], ["La", 0.5668, 0.2687, 0.9389], ["La", 0.118, 0.4815, 0.6864], ["O", 0.0803, 0.1093, 0.8912], ["O", 0.8847, 0.6808, 0.6773], ["O", 0.8508, 0.1851, 0.9603], ["O", 0.8852, 0.3869, 0.8296], ["O", 0.0866, 0.3847, 0.8876], ["La", 0.1159, 0.1709, 0.6484], ["O", 0.3466, 0.7825, 0.7911], ["O", 0.383, 0.8943, 0.737], ["O", 0.3107, 0.1737, 0.623], ["O", 0.6448, 0.6106, 0.725], ["O", 0.6351, 0.8135, 0.6203], ["La", 0.4503, 0.1262, 0.6489], ["O", 0.6882, 0.0131, 0.7309], ["O", 0.6186, 0.7713, 0.9628], ["O", 0.197, 0.3353, 0.9591], ["Dy", 0.5324, 0.072, 0.8781], ["La", 0.2994, 0.2127, 0.8707], ["La", 0.909, 0.6505, 0.935], ["O", 0.7218, 0.126, 0.9018], ["La", 0.4185, 0.7756, 0.6386], ["O", 0.8593, 0.8697, 0.7531], ["La", 0.8965, 0.7028, 0.725], ["La", 0.8094, 0.3292, 0.7329], ["O", 0.8485, 0.2946, 0.6821], ["La", 0.3647, 0.2702, 0.798], ["Dy", 0.7484, 0.1011, 0.6563]]}, "structure_after_r2scan": {"lattice_angstrom": [[9.567, 5.524, 0.0], [-9.567, 5.524, 0.0], [0.0, 0.0, 48.033]], "sites_fractional": [["Ga", 0.0011, 0.505, 0.5889], ["Ga", 0.179, 0.8392, 0.5837], ["Ga", 0.9997, 0.9948, 0.5875], ["Ga", 0.1677, 0.3401, 0.5868], ["Ga", 0.3329, 0.6677, 0.5741], ["Ga", 0.3279, 0.1695, 0.5852], ["Ga", 0.5064, 0.5036, 0.5778], ["Ga", 0.6655, 0.8358, 0.5824], ["Ga", 0.5081, 0.0129, 0.5837], ["Ga", 0.6724, 0.3327, 0.5856], ["Ga", 0.8328, 0.6657, 0.5855], ["Ga", 0.8437, 0.1695, 0.5859], ["N", 0.1648, 0.6655, 0.5701], ["N", 0.34, 0.0107, 0.5701], ["N", 0.1611, 0.1685, 0.572], ["N", 0.3375, 0.5014, 0.5698], ["N", 0.4985, 0.8388, 0.5694], ["N", 0.5022, 0.3339, 0.5716], ["N", 0.6699, 0.6707, 0.5693], ["N", 0.8367, 0.9988, 0.5712], ["N", 0.6782, 0.1722, 0.5704], ["N", 0.8348, 0.5012, 0.5717], ["N", 0.0047, 0.8318, 0.5721], ["N", 0.0052, 0.3428, 0.572], ["Ga", 0.162, 0.6657, 0.5294], ["Ga", 0.3344, 0.0017, 0.5302], ["Ga", 0.1647, 0.1661, 0.5314], ["Ga", 0.3321, 0.497, 0.5285], ["Ga", 0.5023, 0.837, 0.5288], ["Ga", 0.5005, 0.3307, 0.5301], ["Ga", 0.6692, 0.6685, 0.5291], ["Ga", 0.8357, 0.0016, 0.5308], ["Ga", 0.6696, 0.1682, 0.5304], ["Ga", 0.8338, 0.4999, 0.5313], ["Ga", 0.0002, 0.8337, 0.5312], ["Ga", 0.0002, 0.3352, 0.5316], ["N", 0.0, 0.5, 0.5167], ["N", 0.1667, 0.8333, 0.5167], ["N", 0.0, 0.0, 0.5167], ["N", 0.1667, 0.3333, 0.5167], ["N", 0.3333, 0.6667, 0.5167], ["N", 0.3333, 0.1667, 0.5167], ["N", 0.5, 0.5, 0.5167], ["N", 0.6667, 0.8333, 0.5167], ["N", 0.5, 0.0, 0.5167], ["N", 0.6667, 0.3333, 0.5167], ["N", 0.8333, 0.6667, 0.5167], ["N", 0.8333, 0.1667, 0.5167], ["Ga", 0.0, 0.5, 0.476], ["Ga", 0.1667, 0.8333, 0.476], ["Ga", 0.0, 0.0, 0.476], ["Ga", 0.1667, 0.3333, 0.476], ["Ga", 0.3333, 0.6667, 0.476], ["Ga", 0.3333, 0.1667, 0.476], ["Ga", 0.5, 0.5, 0.476], ["Ga", 0.6667, 0.8333, 0.476], ["Ga", 0.5, 0.0, 0.476], ["Ga", 0.6667, 0.3333, 0.476], ["Ga", 0.8333, 0.6667, 0.476], ["Ga", 0.8333, 0.1667, 0.476], ["N", 0.1667, 0.6667, 0.4627], ["N", 0.3333, 1.0, 0.4627], ["N", 0.1667, 0.1667, 0.4627], ["N", 0.3333, 0.5, 0.4627], ["N", 0.5, 0.8333, 0.4627], ["N", 0.5, 0.3333, 0.4627], ["N", 0.6667, 0.6667, 0.4627], ["N", 0.8333, 1.0, 0.4627], ["N", 0.6667, 0.1667, 0.4627], ["N", 0.8333, 0.5, 0.4627], ["N", 0.0, 0.8333, 0.4627], ["N", 1.0, 0.3333, 0.4627], ["Ga", 0.1667, 0.6667, 0.4219], ["Ga", 0.3333, 1.0, 0.4219], ["Ga", 0.1667, 0.1667, 0.4219], ["Ga", 0.3333, 0.5, 0.4219], ["Ga", 0.5, 0.8333, 0.4219], ["Ga", 0.5, 0.3333, 0.4219], ["Ga", 0.6667, 0.6667, 0.4219], ["Ga", 0.8333, 1.0, 0.4219], ["Ga", 0.6667, 0.1667, 0.4219], ["Ga", 0.8333, 0.5, 0.4219], ["Ga", 0.0, 0.8333, 0.4219], ["Ga", 1.0, 0.3333, 0.4219], ["N", 0.0, 0.5, 0.4086], ["N", 0.1667, 0.8333, 0.4086], ["N", 0.0, 0.0, 0.4086], ["N", 0.1667, 0.3333, 0.4086], ["N", 0.3333, 0.6667, 0.4086], ["N", 0.3333, 0.1667, 0.4086], ["N", 0.5, 0.5, 0.4086], ["N", 0.6667, 0.8333, 0.4086], ["N", 0.5, 0.0, 0.4086], ["N", 0.6667, 0.3333, 0.4086], ["N", 0.8333, 0.6667, 0.4086], ["N", 0.8333, 0.1667, 0.4086], ["Ga", 0.0, 0.5, 0.3678], ["Ga", 0.1667, 0.8333, 0.3678], ["Ga", 0.0, 0.0, 0.3678], ["Ga", 0.1667, 0.3333, 0.3678], ["Ga", 0.3333, 0.6667, 0.3678], ["Ga", 0.3333, 0.1667, 0.3678], ["Ga", 0.5, 0.5, 0.3678], ["Ga", 0.6667, 0.8333, 0.3678], ["Ga", 0.5, 0.0, 0.3678], ["Ga", 0.6667, 0.3333, 0.3678], ["Ga", 0.8333, 0.6667, 0.3678], ["Ga", 0.8333, 0.1667, 0.3678], ["N", 0.1667, 0.6667, 0.3545], ["N", 0.3333, 1.0, 0.3545], ["N", 0.1667, 0.1667, 0.3545], ["N", 0.3333, 0.5, 0.3545], ["N", 0.5, 0.8333, 0.3545], ["N", 0.5, 0.3333, 0.3545], ["N", 0.6667, 0.6667, 0.3545], ["N", 0.8333, 1.0, 0.3545], ["N", 0.6667, 0.1667, 0.3545], ["N", 0.8333, 0.5, 0.3545], ["N", 0.0, 0.8333, 0.3545], ["N", 1.0, 0.3333, 0.3545], ["H", 0.3333, 1.0, 0.3333], ["H", 0.1667, 0.1667, 0.3333], ["H", 0.3333, 0.5, 0.3333], ["H", 0.5, 0.8333, 0.3333], ["H", 0.6667, 0.6667, 0.3333], ["H", 0.6667, 0.1667, 0.3333], ["H", 0.8333, 0.5, 0.3333], ["H", 0.0, 0.8333, 0.3333], ["H", 1.0, 0.3333, 0.3333], ["Ga", 0.9928, 0.5028, 0.0], ["Ga", 0.1661, 0.8349, 0.9984], ["Ga", 0.9862, 0.9922, 0.9982], ["Ga", 0.1725, 0.3317, 0.9967], ["Ga", 0.3225, 0.6618, 0.9982], ["Ga", 0.3331, 0.163, 0.0002], ["Ga", 0.5093, 0.4947, 0.0009], ["Ga", 0.6577, 0.8271, 0.999], ["Ga", 0.4981, 0.9963, 0.9956], ["Ga", 0.6636, 0.3312, 0.0088], ["Ga", 0.829, 0.6661, 0.0088], ["Ga", 0.8389, 0.1715, 0.9974], ["N", 0.1603, 0.6665, 0.0133], ["N", 0.3353, 0.9973, 0.0127], ["N", 0.1605, 0.16, 0.0119], ["N", 0.3389, 0.499, 0.0116], ["N", 0.492, 0.8294, 0.0122], ["N", 0.496, 0.3274, 0.0162], ["N", 0.6642, 0.6677, 0.0153], ["N", 0.8245, 0.9983, 0.0126], ["N", 0.6672, 0.1645, 0.012], ["N", 0.8284, 0.499, 0.0164], ["N", 0.998, 0.8327, 0.0138], ["N", 0.0052, 0.3383, 0.0118], ["Ga", 0.1667, 0.6674, 0.0535], ["Ga", 0.3345, 0.9995, 0.0531], ["Ga", 0.1655, 0.1663, 0.0528], ["Ga", 0.3331, 0.4999, 0.0528], ["Ga", 0.4981, 0.8328, 0.0528], ["Ga", 0.4973, 0.3325, 0.0559], ["Ga", 0.6643, 0.6675, 0.0554], ["Ga", 0.8321, 0.9997, 0.0531], ["Ga", 0.6664, 0.1624, 0.0538], ["Ga", 0.8348, 0.5, 0.0567], ["Ga", 0.003, 0.8364, 0.0546], ["Ga", 0.0015, 0.3337, 0.0528], ["N", 0.0, 0.5, 0.0674], ["N", 0.1667, 0.8333, 0.0674], ["N", 0.0, 0.0, 0.0674], ["N", 0.1667, 0.3333, 0.0674], ["N", 0.3333, 0.6667, 0.0674], ["N", 0.3333, 0.1667, 0.0674], ["N", 0.5, 0.5, 0.0674], ["N", 0.6667, 0.8333, 0.0674], ["N", 0.5, 0.0, 0.0674], ["N", 0.6667, 0.3333, 0.0674], ["N", 0.8333, 0.6667, 0.0674], ["N", 0.8333, 0.1667, 0.0674], ["Ga", 0.0, 0.5, 0.1081], ["Ga", 0.1667, 0.8333, 0.1081], ["Ga", 0.0, 0.0, 0.1081], ["Ga", 0.1667, 0.3333, 0.1081], ["Ga", 0.3333, 0.6667, 0.1081], ["Ga", 0.3333, 0.1667, 0.1081], ["Ga", 0.5, 0.5, 0.1081], ["Ga", 0.6667, 0.8333, 0.1081], ["Ga", 0.5, 0.0, 0.1081], ["Ga", 0.6667, 0.3333, 0.1081], ["Ga", 0.8333, 0.6667, 0.1081], ["Ga", 0.8333, 0.1667, 0.1081], ["N", 0.1667, 0.6667, 0.1215], ["N", 0.3333, 1.0, 0.1215], ["N", 0.1667, 0.1667, 0.1215], ["N", 0.3333, 0.5, 0.1215], ["N", 0.5, 0.8333, 0.1215], ["N", 0.5, 0.3333, 0.1215], ["N", 0.6667, 0.6667, 0.1215], ["N", 0.8333, 1.0, 0.1215], ["N", 0.6667, 0.1667, 0.1215], ["N", 0.8333, 0.5, 0.1215], ["N", 0.0, 0.8333, 0.1215], ["N", 1.0, 0.3333, 0.1215], ["Ga", 0.1667, 0.6667, 0.1622], ["Ga", 0.3333, 1.0, 0.1622], ["Ga", 0.1667, 0.1667, 0.1622], ["Ga", 0.3333, 0.5, 0.1622], ["Ga", 0.5, 0.8333, 0.1622], ["Ga", 0.5, 0.3333, 0.1622], ["Ga", 0.6667, 0.6667, 0.1622], ["Ga", 0.8333, 1.0, 0.1622], ["Ga", 0.6667, 0.1667, 0.1622], ["Ga", 0.8333, 0.5, 0.1622], ["Ga", 0.0, 0.8333, 0.1622], ["Ga", 1.0, 0.3333, 0.1622], ["N", 0.0, 0.5, 0.1755], ["N", 0.1667, 0.8333, 0.1755], ["N", 0.0, 0.0, 0.1755], ["N", 0.1667, 0.3333, 0.1755], ["N", 0.3333, 0.6667, 0.1755], ["N", 0.3333, 0.1667, 0.1755], ["N", 0.5, 0.5, 0.1755], ["N", 0.6667, 0.8333, 0.1755], ["N", 0.5, 0.0, 0.1755], ["N", 0.6667, 0.3333, 0.1755], ["N", 0.8333, 0.6667, 0.1755], ["N", 0.8333, 0.1667, 0.1755], ["Ga", 0.0, 0.5, 0.2163], ["Ga", 0.1667, 0.8333, 0.2163], ["Ga", 0.0, 0.0, 0.2163], ["Ga", 0.1667, 0.3333, 0.2163], ["Ga", 0.3333, 0.6667, 0.2163], ["Ga", 0.3333, 0.1667, 0.2163], ["Ga", 0.5, 0.5, 0.2163], ["Ga", 0.6667, 0.8333, 0.2163], ["Ga", 0.5, 0.0, 0.2163], ["Ga", 0.6667, 0.3333, 0.2163], ["Ga", 0.8333, 0.6667, 0.2163], ["Ga", 0.8333, 0.1667, 0.2163], ["N", 0.1667, 0.6667, 0.2296], ["N", 0.3333, 1.0, 0.2296], ["N", 0.1667, 0.1667, 0.2296], ["N", 0.3333, 0.5, 0.2296], ["N", 0.5, 0.8333, 0.2296], ["N", 0.5, 0.3333, 0.2296], ["N", 0.6667, 0.6667, 0.2296], ["N", 0.8333, 1.0, 0.2296], ["N", 0.6667, 0.1667, 0.2296], ["N", 0.8333, 0.5, 0.2296], ["N", 0.0, 0.8333, 0.2296], ["N", 1.0, 0.3333, 0.2296], ["H", 0.3333, 1.0, 0.2508], ["H", 0.1667, 0.1667, 0.2508], ["H", 0.3333, 0.5, 0.2508], ["H", 0.5, 0.8333, 0.2508], ["H", 0.6667, 0.6667, 0.2508], ["H", 0.6667, 0.1667, 0.2508], ["H", 0.8333, 0.5, 0.2508], ["H", 0.0, 0.8333, 0.2508], ["H", 1.0, 0.3333, 0.2508], ["La", 0.8072, 0.4924, 0.6536], ["O", 0.1358, 0.2252, 0.7779], ["O", 0.5768, 0.4897, 0.9661], ["O", 0.4312, 0.4708, 0.897], ["O", 0.5313, 0.6901, 0.8467], ["O", 0.3656, 0.1848, 0.9634], ["O", 0.7528, 0.2571, 0.7788], ["La", 0.3035, 0.0944, 0.726], ["La", 0.7676, 0.8127, 0.6518], ["La", 0.5566, 0.012, 0.7734], ["La", 0.2986, 0.9278, 0.8285], ["O", 0.0804, 0.6313, 0.9156], ["La", 0.1186, 0.8433, 0.6555], ["O", 0.4315, 0.7316, 0.9098], ["O", 0.9992, 0.5404, 0.626], ["O", 0.8476, 0.6018, 0.7654], ["O", 0.7863, 0.6487, 0.6221], ["La", 0.7133, 0.9884, 0.9342], ["O", 0.6405, 0.48, 0.8127], ["La", 0.9007, 0.0936, 0.7245], ["La", 0.0341, 0.5784, 0.868], ["O", 0.9523, 0.96, 0.961], ["O", 0.665, 0.3153, 0.6236], ["O", 0.1626, 0.5251, 0.7827], ["Dy", 0.6529, 0.281, 0.8176], ["O", 0.9898, 0.3241, 0.7413], ["O", 0.9315, 0.5029, 0.9645], ["Dy", 0.879, 0.6236, 0.8109], ["O", 0.5774, 0.3652, 0.6792], ["O", 0.7249, 0.5098, 0.9108], ["O", 0.794, 0.9413, 0.8769], ["O", 0.2369, 0.0607, 0.679], ["O", 0.2045, 0.3807, 0.6233], ["O", 0.5833, 0.8252, 0.7925], ["O", 0.2437, 0.846, 0.619], ["O", 0.0543, 0.8753, 0.9083], ["O", 0.9906, 0.5811, 0.7185], ["La", 0.3016, 0.8354, 0.9258], ["La", 0.6514, 0.6705, 0.7747], ["Dy", 0.2324, 0.4159, 0.7477], ["O", 0.5235, 0.7046, 0.6736], ["O", 0.1537, 0.8512, 0.9611], ["La", 0.1722, 0.7278, 0.7582], ["O", 0.5325, 0.2846, 0.8557], ["Dy", 0.3489, 0.5903, 0.873], ["O", 0.2541, 0.7474, 0.6746], ["O", 0.6099, 0.0684, 0.8369], ["O", 0.4481, 0.143, 0.7953], ["O", 0.4139, 0.1727, 0.9081], ["La", 0.9773, 0.3114, 0.796], ["La", 0.9131, 0.1894, 0.8715], ["O", 0.8876, 0.1672, 0.6223], ["La", 0.1567, 0.0823, 0.9372], ["La", 0.4823, 0.8369, 0.7086], ["O", 1.0, 0.9651, 0.6258], ["La", 0.9836, 0.9132, 0.8665], ["O", 0.1952, 0.35, 0.6934], ["O", 0.9072, 0.108, 0.8255], ["O", 0.5199, 0.9991, 0.9574], ["O", 0.8812, 0.6662, 0.8583], ["La", 0.6351, 0.5399, 0.8644], ["O", 0.339, 0.922, 0.8775], ["O", 0.5417, 0.027, 0.6208], ["Dy", 0.6935, 0.9026, 0.833], ["O", 0.822, 0.8031, 0.8151], ["La", 0.4451, 0.5774, 0.9408], ["O", 0.0858, 0.8034, 0.8044], ["La", 0.0513, 0.4188, 0.9375], ["O", 0.4103, 0.5159, 0.7795], ["O", 0.2398, 0.6627, 0.8442], ["O", 0.1912, 0.0743, 0.8356], ["La", 0.0197, 0.9787, 0.7905], ["O", 0.1103, 0.919, 0.7456], ["Dy", 0.3611, 0.6446, 0.8079], ["O", 0.5373, 0.9939, 0.6729], ["O", 0.373, 0.3241, 0.7363], ["O", 0.3166, 0.4129, 0.8397], ["O", 0.2887, 0.6173, 0.7262], ["O", 0.2783, 0.6326, 0.961], ["La", 0.4727, 0.4829, 0.6974], ["O", 0.866, 0.0386, 0.6767], ["La", 0.5802, 0.3086, 0.9377], ["La", 0.1181, 0.5112, 0.6887], ["O", 0.0789, 0.1395, 0.8934], ["O", 0.8951, 0.7248, 0.6764], ["O", 0.8538, 0.1876, 0.9595], ["O", 0.8856, 0.4245, 0.8297], ["O", 0.0916, 0.4167, 0.8875], ["La", 0.1199, 0.1913, 0.6501], ["O", 0.3447, 0.8225, 0.7918], ["O", 0.3798, 0.9353, 0.7378], ["O", 0.3118, 0.1754, 0.6228], ["O", 0.6459, 0.643, 0.7258], ["O", 0.6217, 0.8083, 0.6187], ["La", 0.4642, 0.159, 0.6512], ["O", 0.6877, 0.0594, 0.7306], ["O", 0.6294, 0.7889, 0.9618], ["O", 0.1903, 0.3347, 0.9584], ["Dy", 0.5371, 0.1116, 0.8779], ["La", 0.3011, 0.2482, 0.8729], ["La", 0.9214, 0.6866, 0.936], ["O", 0.725, 0.163, 0.9019], ["La", 0.4219, 0.799, 0.6392], ["O", 0.8533, 0.908, 0.7539], ["La", 0.8927, 0.7398, 0.7253], ["La", 0.8098, 0.3657, 0.733], ["O", 0.8543, 0.3257, 0.6827], ["La", 0.3631, 0.3076, 0.8013], ["Dy", 0.7561, 0.1367, 0.6569]]}, "definitions": "The barrier for holes is the channel's valence edge less the insulator's, and that for electrons is the insulator's conduction edge less the channel's. By our own rule, the glass's valence edge passes over one filled level for every 20 anions, which in oxides usually puts it 0.2 to 0.7 eV under the highest, and with nitrogen can put it further. Its conduction edge passes over up to as many empty levels that are spread over fewer than ten atoms.", "run_times": ["r²SCAN and HSE06 on the channel's crystal in our DFT code (4 atoms): 11 s on 16 vCPUs (Intel Xeon).", "melt, quench and vibrations of the glass with PET-MAD, 6 runs (90 atoms): 1,246 to 1,771 s each on 4 vCPUs (AMD EPYC).", "r²SCAN relaxation of the glass in our DFT code, 6 runs (90 atoms): 284 to 1,079 s each on 16 vCPUs (Intel Xeon).", "levels of the glass in our DFT code, once with HSE06 and twice with dielectric-dependent PBE0, 6 runs (90 atoms): 351 to 621 s each on 16 vCPUs (Intel Xeon).", "melt and quench of the insulator on the channel with PET-MAD, 10 runs (277 atoms): 611 to 4,599 s each on 16 vCPUs (AMD EPYC, Intel Xeon).", "r²SCAN relaxation of the stack in our DFT code, 10 runs (367 atoms): 597 to 1,580 s each on 16 vCPUs (Intel Xeon)."]}